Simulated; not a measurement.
{"formula": "Rb2Pa2Te5", "space_group": "Cmce", "property": "refractive index and optical absorption", "method": {"name": "r²SCAN+rVV10 by independent particles, moved to HSE06's gap, without excitons, local fields, phonons or spin–orbit coupling", "program": "dft"}, "notes": ["The remaining notes are on the crystal's structure and ground state.", "Few compounds of Pa have been made, so a missing competing phase is likelier than usual.", "A partly filled 5f shell has several states in r²SCAN, and a calculation can end in one that is up to 0.1 eV per atom above the lowest, with another gap and another ranking of the magnetic orders.", "The ground state's two gaps alone don't show whether spin–orbit coupling has inverted the bands.", "r²SCAN+rVV10 can choose the wrong magnetic order, or give one to a crystal that really has none."], "caution": "Some of these results are doubtful; see the notes after them.", "structure": {"cell": {"a": 17.576, "b": 8.554, "c": 8.507}, "sites": [["Rb", "8d", 0.2059, 0, 0], ["Pa", "8f", 0, 0.1458, 0.3414], ["Te", "4a", 0, 0, 0], ["Te", "16g", 0.1134, 0.1492, 0.6464]], "relaxed_in": "r²SCAN+rVV10", "starting_structure": "a calculated one from the Alexandria database"}, "values": {"refractive_index_at_589_nm": null, "onset_of_direct_absorption_at_1_per_μm_eV": null}, "ground_state": {"method": "r²SCAN+rVV10", "program": "dft", "energy_above_hull_meV_per_atom": 0, "magnetic_order": "ferromagnetic", "kind_of_order_is_decided_in_this_method": false}, "notes_on_the_results": {"notes": ["The unshifted direct gap is under 0.15 eV. The dipoles grow as one over that gap, and a shift doesn't shrink them, so the absorption near the edge can be far too high. So none of the figures in these notes is given as a value.", "Optical spectrum by independent particles, in the DFT code with r²SCAN+rVV10, without excitons, local fields, phonons or spin–orbit coupling. Every transition is moved up by 0.40 eV, which makes the least direct gap 0.53 eV, as in HSE06. That is also its band gap, to within 0.02 eV.", "The transition across r²SCAN+rVV10's least direct gap, at Γ, is weak: its Kane energy 2|p|²/m is 0.05 eV, as a mean over polarisations (0.00 along a, 0.00 along b and 0.16 along c). The first one at that point whose mean Kane energy is 1 eV or more lies 2.30 eV higher.", "Averaged over polarisations, absorption reaches 1 per μm (10⁴ cm⁻¹) at 0.53 eV, which is at the band gap of 0.52 eV, and 10 per μm at 1.59 eV. At 589 nm (2.10 eV) it is 21 per μm.", "Some polarisation reaches 1 per μm at 0.53 eV, and at 1.50 eV all of them do, a spread of 0.97 eV. By axis, it is first reached at 1.50 eV along a, 0.61 eV along b and 0.53 eV along c.", "Up to 8 eV, the mean ε₂, smoothed by 0.1 eV, has peaks of 4.5 at 0.7 eV, 6.9 at 2.3 eV and 10 at 5.9 eV.", "With the ions held, the mean permittivity is 10.97 in the static limit, for a long-wave index of 3.31 and a birefringence of 1.109. At 589 nm the mean refractive index is 3.19 (2.87 along a, 3.56 along b and 3.18 along c), with a birefringence of 0.690. That photon's energy lies above the direct gap, so the index there is the real part of a complex one, and can change fast with the wavelength. The mean index doesn't rise from 656 nm to 486, where it is 3.29 and 2.57, so it has no Abbe number.", "Sunlight (AM1.5G) offers 66.0 mA/cm² above the band gap of 0.52 eV, of which a film 500 nm thick on a mirror, with no reflection at its front, absorbs 64.8. With only the radiative loss of a perfect absorber with that gap, the film's efficiency would be 15.7%.", "The shift exceeds the gap that it corrects, so the strength of the absorption near the edge is uncertain. In a magnet one shift for all transitions is crude, and those within an ion's own shell, which colour many such crystals, are missing. With Pa, spin–orbit coupling could lower the edge by anything from almost nothing to about 1.2 eV, and no value from this spectrum is corrected for that. If p, d or f levels of Pa and Te form a band edge, spin–orbit coupling mixes them, which can brighten a weak or forbidden transition, though not one that parity forbids, and can shrink the spread between polarisations. r²SCAN+rVV10 misplaces the f levels of Pa, so the transitions from or to them are unreliable.", "The remaining notes are on the crystal's structure and ground state.", "The ground state's moments on protactinium are the spins alone, without the orbital moments that spin–orbit coupling brings. The real moments on protactinium, and their order, may be quite different, or they may vanish.", "The magnetic order is undecided, since the lowest states are too close to rank with confidence.", "In r²SCAN+rVV10, a gap as narrow as this crystal's is often half the real one, or less."], "on_the_method": {"known_error": "Our tests don't cover a spectrum that fails its checks."}}, "run_times": {"this_property": ["HSE06 single point with band energies, 3 runs (18 atoms, 3×3×3 k-mesh, bands at 5 k-points, spin-polarised): 13 to 19 min each on 32 vCPUs (Intel Xeon), summing to 49 min.", "PBEsol+U single point, 2 runs (18 atoms, 6 k-points, spin-polarised): 44 to 99 s each on 4 vCPUs (Intel Xeon).", "PBEsol+U search for the lowest filling of the orbitals (18 atoms, 6 k-points, spin-polarised, light settings): 3.7 min on 4 vCPUs (Intel Xeon).", "r²SCAN+rVV10 single point with independent-particle optics, 2 runs (18 atoms, 72 k-points, spin-polarised): 3.4 min (1 k-point for the optics, 73 empty bands) and 1.9 h (157 empty bands, k·p interpolation between the k-points) on 16 vCPUs (Intel Xeon).", "Together these used 57 vCPU-hours."]}}